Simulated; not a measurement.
{"formula": "Mn3Fe2Ge3O12", "space_group": "Ia-3d", "property": "effective masses", "method": {"name": "r²SCAN+U without spin–orbit coupling or phonons, as the bare bands' conductivity masses, averaged over each edge's carriers at 300 K", "program": "The DFT code and BoltzTraP2 26.3.1"}, "notes": ["The distance to the next band is the least at one k-point, among the states within 0.1 eV of the edge.", "A density-of-states mass is that of one band with both spins which would hold as many carriers.", "The moments are held in their order, which a real crystal may have lost at 300 K. Another order, even of nearly the same energy, can halve or double a heavy mass.", "These masses can depend strongly on the U, and with the same U two codes differed by a quarter in one of our tests. Real carriers in such a crystal may hop as small polarons, which are left out.", "Coordinates of k are in the reciprocal axes of the conventional cell.", "The remaining notes are on the crystal's structure and ground state.", "In our tests on oxides, the gap in r²SCAN with a U missed measured ones by 0.5 eV on average, and was about as often too wide as too narrow.", "r²SCAN+U can choose the wrong magnetic order, or give one to a crystal that really has none."], "caution": "Some of these results are doubtful; see the notes after them.", "structure": {"cell": {"a": 12.104}, "sites": [["Mn", "24c", 0.125, 0, 0.25], ["Fe", "16a", 0, 0, 0], ["Ge", "24d", 0.375, 0, 0.25], ["O", "96h", 0.0304, 0.0544, 0.6539]], "relaxed_in": "r²SCAN+U (U = 1.7 eV on Mn and 2.5 eV on Fe)", "starting_structure": "a measured one from the Crystallography Open Database"}, "values": {"electron_mass_mₑ": 3.0, "electron_density_of_states_mass_mₑ": 1.6, "effective_density_of_conduction_states_at_300_K_per_cm3": 5.2e+19, "conduction_bottom_at": "Γ", "distance_to_the_next_conduction_band_of_its_spin_eV": 0.06, "distance_to_the_conduction_bottom_of_the_other_spin_eV": 0.85, "hole_mass_mₑ": 20, "hole_density_of_states_mass_mₑ": 20, "effective_density_of_valence_states_at_300_K_per_cm3": 2.2e+21, "valence_top_at": "near k = (0.36, 0, 0)", "distance_to_the_next_valence_band_of_its_spin_eV": 0.0, "distance_to_the_valence_top_of_the_other_spin_eV": 0.26}, "ground_state": {"method": "r²SCAN+U", "program": "dft", "energy_above_hull_meV_per_atom": 16, "magnetic_order": "ferrimagnetic"}, "notes_on_the_results": {"notes": ["Two bands of one spin meet at the valence top, to within 5 meV."], "on_the_method": {"known_error": "We have no test on magnets or on bands as narrow as its electrons' and holes', whose masses depend strongly on the functional and the U, and whose real carriers often hop as small polarons."}}, "run_times": {"this_property": ["r²SCAN+U single point with band energies, 10 runs (80 atoms, 4×4×4 k-mesh, spin-polarised): from 33 s (bands at 1 k-point) to 5.8 min (bands at 108 k-points) on 16 vCPUs (AMD EPYC), summing to 38 min.", "BoltzTraP2, band interpolation and Boltzmann transport (80 atoms, 56 bands, 79 irreducible k-points): 9 s on 4 vCPUs (Intel Xeon).", "Together these used 10 vCPU-hours."]}}